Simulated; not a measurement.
{"property": "capture of carriers at a defect's level", "host": "diamond", "formula": "C", "space_group": "Fd-3m", "defect": "O on a site of C", "symbol": "O_C", "level": "(+2/+1)", "series": ["Capture at the levels of O_C in diamond", "Capture at the (+2/+1) level of O_C in diamond, alone and with a neighbouring defect", "Capture at the (+2/+1) level of defects on a site of C in diamond", "Capture at the (+2/+1) level of O on a group-IV site, in several hosts"], "method": "Every value is calculated by DFT, and not measured, in our plane-wave PAW DFT code. Each is under its method's name: the screened hybrid HSE06; DD-r²SCAN, which is r²SCAN with a share of 1/ε∞ = 0.173 of unscreened exact exchange; the middle-range hybrid HISS; or plain r²SCAN, whose gap is too narrow. The cell has 216 sites, on r²SCAN's lattice, with a shifted 2×2×2 k-mesh and smooth cutoffs centred on 510 eV (HSE06 and HISS) and 540 eV (DD-r²SCAN and r²SCAN). Each charge's start came from a search of many sites, shapes and spins in r²SCAN and HSE06, on an earlier build. HSE06 relaxed those starts. To find two states that a downhill path joins, one charge's structure is then given the other charge and relaxed. Each method relaxed both states at those spins, and followed each along the line through the minima, with closed shells kept unpolarised. Lower electronic states were searched for at both minima's structures, and not at the other points. The points take a looser SCF tolerance than the default, which moved a test's energy by under 0.2 meV. Where the carrier leaves its orbital on the defect, the difference of the two curves is extended as a straight line. Levels have Kumagai and Oba's correction (Phys. Rev. B 89, 195205), and count from that method's own band edges. Cross-sections follow Alkauskas, Yan and Van de Walle (Phys. Rev. B 90, 075202), on each method's anharmonic curves. All take HSE06's electron–phonon coupling with the bands within 26 meV of the edge, uncorrected for the cell's charge, and a point charge's Sommerfeld factor at HSE06's harmonic mean mass. That analysis is by our own code. There is no spin–orbit coupling, dispersion term, vibrational entropy or narrowing of the gap by vibrations.", "lab_check": {"result": "This kind missed most of the marks that were set before it was compared with measurements. Only its levels passed. The figures are HSE06's, mostly for Si, Ge and GaN, and no gate oxide or silicon nitride was checked.", "levels": "Passed in HSE06 and DD-r²SCAN, and missed in the other two. 55 of 57 were found, and missed by 0.13 eV on average (10% of the gap), and by up to 0.67. DD-r²SCAN's missed by 0.13, HISS's by 0.18 and r²SCAN's by 0.28. Differences within a host missed by 0.14 eV, which is 90% of their mean size, though those over 0.2 eV had the right sign in 93% of pairs. The only three in oxides (Ga₂O₃ and ZnO) were all about 0.4 eV too shallow (34 to 71% of their depth). HSE06's gaps of GaN and AlN are 8% too narrow, and the other hybrids' 5 to 16% too wide. Oxides' gaps may be further off.", "relaxation_energies": "Missed. 20 were too large by 0.17 eV on average (53% of the measured mean), as an offset and not a factor, and the other hybrids' were larger still. In GaN about 0.07 eV of that comes from how the measured ones are defined. Changes within a host were good to 28%, and those over 0.1 eV had the right sign in 96% of pairs. Ten phonon energies were 37% too low, largely as they leave out the ions beyond the cell.", "light": "Missed. All 16 energies were too low, by 0.45 eV on average (17%; DD-r²SCAN's missed by 12% and HISS's by 11%) and by up to 1.3 in ZnO, though changes over 0.2 eV within a host all had the right sign. Ten widths in GaN were within 11% on average, but their order was unreliable.", "cross_sections": "Missed badly. 30 of 44 got a value. The 16 that release under three times their relaxation energy were off by a median factor of 10, and by up to 10⁵. The other 14 were off by a median factor of about 6,000, and by up to 10¹⁰ or more, nearly all too low, as were all 7 at attractive centres.", "barriers": "Missed. The cross-sections' own had a value for only 11, which missed by 0.02 eV on average, or as much as their size. Of the 16 classical barriers on the curves, 8 were under 0.1 eV, and the rest were 0.12 to 2.3 eV. So a high barrier or a small cross-section here doesn't show that the real capture is slow."}, "known_error": "A random sample, of 69 levels of 25 defects, was repeated in HSE06 in a cell about twice as large, at one k-point. In gaps over 2 eV the levels moved by 0.3% of the gap on average, the relaxation energies by 1.5% of their mean and the barriers by 5% of theirs. In narrower gaps those were 1.3%, 7% and 27%, the last mostly in a few cases. Cross-sections typically moved under twofold, but at worst by over 10⁵ (in Ge). By the later, fuller set of those repeats, about one in nine distances between the minima, and one in seven Huang–Rhys factors, moved by 10% or more. Searching 26 crossings in all coordinates changed their barriers by about 20% of their mean, and lowered 5 by over 0.1 eV. In a small cell, VASP's HSE06 repeated 172 sums of the two relaxation energies to 0.3% of their mean in the wider gaps, and to 0.5% in the narrower. In one more it ended in another electronic state, and was 55% higher. A barrier that rests on an extended curve is rough. Searching 61 defects again, with three times the random moves, found a lower state at 7 of their 183 stable charges (4%).", "definitions": "Q is the mass-weighted distance along the straight line from the higher charge's minimum (x = 0) to the lower's (x = 1). A charge's relaxation energy is its energy at the other's structure above its own minimum. Its phonon energy is from the cell's curvature along Q about that minimum, and its Huang–Rhys factor counts the phonons in its relaxation. A barrier on the curves is the least classical energy at which the two states meet, with the carrier at its band's edge. Tunnelling or a crossing off the line can make a real activation energy far lower, and a repulsive centre's field adds to it. Marcus's is (released − λ)²/4λ, for the mean relaxation energy λ, where the two are within twofold. A capture is inverted if it releases more than the final charge's relaxation energy. Light's energies are vertical ones, between the level and that band's edge. They're given where they lie in the gap and both charges keep the carrier on the defect, and don't show that it glows. A width is at half height, for a Gaussian. It takes one vibration along the line for all those in the cell, and so is narrower than they would give wherever soft and stiff ones both take part. A cross-section is for direct capture by many phonons alone, into one final structure, and is the coefficient over √(3kT/m), with the density-of-states mass. It leaves out capture through excited or hydrogen-like states, other vibrations, Auger capture and light, so a real one can be far larger. The carrier is taken to be in its band, though many oxides trap holes by themselves. A host's atom between the sites, with an empty site beside it, has sometimes just swung aside by about 1 Å, with its bonds whole. A small v is a vacancy.", "notes_with_values_in_HSE06_unless_they_name_another_method": ["Some of these results are doubtful; see the notes after them."], "band_gap_eV": {"HSE06": 5.3, "DD-r²SCAN": 5.59, "HISS": 6.02, "r²SCAN": 4.36}, "level_above_valence_band_eV": {"HSE06": 0.33, "DD-r²SCAN": 0.35, "HISS": 0.47, "r²SCAN": -0.08}, "distance_between_the_minima_u½Å": {"HSE06": 1.45, "DD-r²SCAN": 1.44, "HISS": 1.51, "r²SCAN": 1.36}, "longest_move_of_an_atom_Å": {"HSE06": 0.27, "DD-r²SCAN": 0.27, "HISS": 0.28, "r²SCAN": 0.25}, "states": [{"charge": 2, "net_spin_μB": 0, "structure_in_HSE06": "One O lies on a 4-fold site of C, with 4 C at 1.66 Å.", "relaxation_energy_eV": {"HSE06": 0.39, "DD-r²SCAN": 0.4, "HISS": 0.43, "r²SCAN": 0.35}, "phonon_energy_meV": {"HSE06": 41, "DD-r²SCAN": 42, "HISS": 44, "r²SCAN": 39}, "Huang_Rhys_factor": {"HSE06": 9.4, "DD-r²SCAN": 9.7, "HISS": 9.9, "r²SCAN": 8.9}}, {"charge": 1, "net_spin_μB": 1, "structure_in_HSE06": "One O lies on a 4-fold site of C, with 3 C at 1.53 Å.", "relaxation_energy_eV": {"HSE06": 0.84, "DD-r²SCAN": 0.9, "HISS": 1.32, "r²SCAN": 0.58}, "phonon_energy_meV": {"HSE06": 79, "DD-r²SCAN": 81, "HISS": 83, "r²SCAN": 76}, "Huang_Rhys_factor": {"HSE06": 11.0, "DD-r²SCAN": 11.0, "HISS": 16.0, "r²SCAN": 7.5}}], "electron_capture": {"reaction": "O_C(+2) + e⁻ → O_C(+1)", "centre": "attractive", "energy_released_eV": {"HSE06": 4.96, "DD-r²SCAN": 5.23, "HISS": 5.55, "r²SCAN": 4.44}, "barrier_on_the_curves_eV": {"HSE06": "not found, as the level stops moving", "DD-r²SCAN": "not found, as the level stops moving", "HISS": "not found, as the level stops moving", "r²SCAN": "not found, as the level stops moving"}, "Marcus's_barrier_eV": {"r²SCAN": "over 2.5"}, "emitted_light_eV": {"HSE06": 4.13, "DD-r²SCAN": 4.33, "HISS": 4.23, "r²SCAN": 3.86}, "absorbed_light_that_frees_the_carrier_eV": {"HISS": 5.98}, "no_cross_section": "The curves give none."}, "hole_capture": {"reaction": "O_C(+1) + h⁺ → O_C(+2)", "centre": "repulsive", "energy_released_eV": {"HSE06": 0.33, "DD-r²SCAN": 0.35, "HISS": 0.47, "r²SCAN": -0.08}, "barrier_on_the_curves_eV": {"HSE06": 0.0, "DD-r²SCAN": 0.0, "HISS": 0.0}, "Marcus's_barrier_eV": {"r²SCAN": 0.16}, "absorbed_light_that_frees_the_carrier_eV": {"HSE06": 1.17, "DD-r²SCAN": 1.26, "HISS": 1.79, "r²SCAN": 0.49}, "no_cross_section": "No usable electron–phonon coupling was obtained."}, "agreement_between_methods": {"the_level_lies": {"in the gap's lower half": "HSE06, DD-r²SCAN and HISS", "outside the gap": "r²SCAN"}, "the_electron's_capture_is": {"inverted": "HSE06, DD-r²SCAN, HISS and r²SCAN"}, "the_hole's_capture_is": {"not inverted": "HSE06, DD-r²SCAN and r²SCAN", "inverted": "HISS"}, "range_of_λ_among_the_hybrids_as_percent_of_its_mean": 37}, "atoms_in_HSE06": {"orbital_that_takes_the_carrier": "By Löwdin's projections at x = 0.5 and one k-point, which can make like atoms differ, it has 54% on C2 (mostly p) and 13% on O1 (mostly s), and 3% on the half of the atoms that is furthest from the defect.", "bonds_and_near_distances_that_change_most_Å_from_+2_to_+1": ["C2–O1 1.660 → 2.108", "C4–O1 1.663 → 1.530", "C3–O1 1.660 → 1.530", "C1–O1 1.660 → 1.530", "C6–C2 1.514 → 1.478", "C5–C2 1.514 → 1.478"], "columns": "atom | place at x = 0, in Å from the defect's middle | move to x = 1, in Å | moments at x = 0 and 1, in μB", "nearest_atoms": ["O1 | 0.00 0.00 0.00 | -0.15 -0.15 -0.15 | 0.00 0.09", "C1 | -0.96 -0.96 0.96 | 0.01 0.01 -0.07 | 0.00 0.01", "C2 | 0.96 0.96 0.96 | 0.10 0.10 0.10 | 0.00 0.53", "C3 | 0.96 -0.96 -0.96 | -0.07 0.01 0.01 | 0.00 0.01", "C4 | -0.96 0.96 -0.96 | 0.01 -0.07 0.01 | 0.00 0.01", "C5 | -0.01 1.78 1.78 | 0.03 0.02 0.02 | 0.00 0.04", "C6 | 1.78 1.78 -0.01 | 0.02 0.02 0.03 | 0.00 0.04"]}, "curves_in_HSE06": {"columns": "x | Q in u½Å | the cell's energy in eV above its own minimum, of O_C(+2) | of O_C(+1). Brackets mark a point that the curve leaves out, as one charge's electrons are changing their state there or before it, and a dash one that wasn't obtained.", "points": ["-1.12 | -1.62 | 2.701 | (3.093)", "-0.95 | -1.37 | 1.475 | (1.954)", "-0.72 | -1.04 | 0.617 | (1.200)", "-0.63 | -0.91 | 0.419 | (1.042)", "0.00 | 0.00 | 0.000 | (0.837)", "0.25 | 0.36 | 0.023 | (0.708)", "0.50 | 0.72 | 0.086 | 0.376", "0.75 | 1.08 | 0.199 | 0.099", "1.00 | 1.45 | 0.386 | 0.000", "1.30 | 1.88 | 0.742 | 0.141", "1.62 | 2.34 | 1.314 | 0.593", "1.96 | 2.83 | 2.162 | 1.391", "2.32 | 3.36 | 3.366 | 2.590"]}, "host_crystal": {"primitive_cell_Å": ["0.0000 1.7799 -1.7799", "-1.7799 -1.7799 0.0000", "0.0000 1.7799 1.7799"], "supercell_matrix": [[-3, 0, 3], [-3, 0, -3], [-3, -6, -3]], "nearest_image_Å": 10.7, "means_over_directions_in_r²SCAN": {"optical_permittivity": 5.78, "static_permittivity": 5.78}, "masses_of_one_band_and_valley_in_HSE06": {"electron": {"density_of_states": 0.48, "harmonic_mean": 0.37}, "hole": {"density_of_states": 0.61, "harmonic_mean": 0.33}}}, "notes_on_the_results": {"notes_with_values_in_HSE06_unless_they_name_another_method": ["In HSE06, DD-r²SCAN, HISS and r²SCAN the level stops moving along the line before it reaches the conduction band. An excited state, which an extended curve may follow, or other motions could still take it there, so this doesn't show that electrons are captured slowly.", "In HSE06, DD-r²SCAN and HISS the carrier changes its orbital on the defect between the minima. The curves keep to one orbital, so barriers beyond that change are less sure.", "In r²SCAN the level lies outside the gap, so one of the two charges would give up its carrier to a band.", "In r²SCAN the curves leave out one or more points at or between the minima, from where the energy or slope breaks from their trend, so barriers beyond that are less sure."]}, "run_times": ["HSE06 relaxation and search for lower electronic states in our DFT code, 3 runs (216 atoms): 29 to 31 s each on one H100.", "HSE06 in our DFT code: both charges' relaxations, the points of both curves, and the searches for lower electronic states (216 atoms): 240 s on one H100.", "HSE06 relaxation of the perfect supercell, and band edges in the primitive cell, in our DFT code (216 atoms): 13 s on one H100.", "HSE06 electron–phonon couplings with the band edges in our DFT code (216 atoms): 149 s on one H100.", "DD-r²SCAN in our DFT code: both charges' relaxations, the points of both curves, and the searches for lower electronic states (216 atoms): 278 s on one H100.", "DD-r²SCAN relaxation of the perfect supercell, and band edges in the primitive cell, in our DFT code (216 atoms): 15 s on one H100.", "HISS in our DFT code: both charges' relaxations, the points of both curves, and the searches for lower electronic states (216 atoms): 275 s on one H100.", "HISS relaxation of the perfect supercell, and band edges in the primitive cell, in our DFT code (216 atoms): 24 s on one H100.", "r²SCAN in our DFT code: both charges' relaxations, the points of both curves, and the searches for lower electronic states (216 atoms): 1,403 s on 32 vCPUs (AMD EPYC 9755).", "r²SCAN relaxation of the perfect supercell, and band edges in the primitive cell, in our DFT code (216 atoms): 38 s on 32 vCPUs (Intel Xeon)."]}